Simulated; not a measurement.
{"formula": "IrF3", "space_group": "Fd-3m", "property": "Mössbauer parameters", "of": {"nucleus": "193Ir"}, "method": {"name": "r²SCAN", "program": "dft", "known_error": "These runs use's own PAW data, which differ from the ground state's."}, "notes": ["Spin–orbit coupling is left out, which can move the gradients at and beside Ir. In our tests it moved some heavy elements' by next to nothing, and Bi's in Bi₂Se₃ by over half.", "The remaining notes are on the crystal's structure and ground state.", "In our tests on compounds of Rh, Ir, Pd, Pt or Au with oxygen or a halogen, the gap in r²SCAN was typically 30 to 50% narrower than HSE06's, which may itself be too wide.", "With spin–orbit coupling a gap in r²SCAN is usually too narrow, so it needn't be nearer the real one than the gap without."], "structure": {"origin_choice": 2, "cell": {"a": 10.303}, "sites": [["Ir", "16c", 0, 0, 0], ["F", "48f", 0.3316, 0.125, 0.125]], "relaxed_in": "r²SCAN", "starting_structure": "a calculated one from the Open Quantum Materials Database"}, "values": {"sites": {"Ir": {"isomer_shift_mm_per_s": -3.17, "quadrupole_splitting_mm_per_s": 0.51, "Vzz_1e21_V_per_m2": 3.28, "asymmetry": 0, "Vzz_axis": "along ⟨111⟩"}}}, "ground_state": {"method": "r²SCAN", "program": "dft", "energy_above_hull_meV_per_atom": 26, "magnetic_order": "none"}, "notes_on_the_results": {"notes": ["The parameters are for atoms at rest. Velocities are for the γ ray of 73 keV. The splitting has the sign of eQVzz, for the ground level's tabulated quadrupole moment Q of +751 mb (Stone, IAEA, INDC(NDS)-0833, 2021).", "By Löwdin's projections in the DFT code, Ir's d orbitals hold 7.12 electrons, and dxy + dx²−y² − (dxz + dyz)/2 − dz² is −0.21, with z along the axis of Vzz. These counts move charge from anions to cations, so they compare only between sites with like neighbours, and to about 0.03 electron. A positive imbalance makes Vzz more positive, but uneven p orbitals, which aren't counted, often outweigh it.", "The isomer shift is against Ir metal, from the density at the nucleus by a straight line that is fitted to the measured shifts of 7 sites. So few sites make the known error itself unsure, and five of them are complex ions, which we calculated in salts of our own choice.", "The remaining notes are on the crystal's structure and ground state.", "The crystal lies 26 meV per atom above another structure of this formula, a measured one (COD 2310601) in space group R-3c."]}, "run_times": {"this_property": ["r²SCAN single point with electric field gradients (16 atoms, 5×5×5 k-mesh): 4 s on 4 vCPUs (AMD EPYC).", "r²SCAN single point (16 atoms, 5×5×5 k-mesh): 7 s on 4 vCPUs (AMD EPYC).", "Together these used 44 vCPU-seconds."]}}